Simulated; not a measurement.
{"material": "amorphous SiO₂/largely crystalline HfO₂ with an oxide layer of 75% B and 25% Ga", "family": "dipole layers between amorphous silica and largely crystalline hafnia", "design": {"dopant": "B", "codopant": "Ga", "share": 25}, "added_cations_1e14_per_cm2": {"B": 5.44, "Ga": 1.81}, "method": "Learned potentials made this structure. NEP89 quenched the two films, and PET-MAD relaxed them, and then, with every mass set to 25 u, melted the middle of the stack at 5000 K, held it at 3200 K for 4.5 ps, cooled it to 1400 K in 9 ps and then to 100 K, and relaxed it. r²SCAN at 500 eV (PAW, Γ point, dipole correction) then relaxed it for up to 12 steps, towards 0.12 eV/Å. Atoms tagged 0 stayed where the potentials put them, and those tagged 2 moved as one body. The undoped stacks' and crystalline oxides' values were calculated beforehand in the DFT code, with the same PAW files. A threshold shift is the vacuum step of a blank, which is the same stack with a layer of HfO₂, less this stack's.", "check_against_measurements": "This method missed its check: for six elements, differences between mean shifts were 0.32 V off, where 0.25 was allowed and predicting no change gives 0.44. That supports a large change's direction, and not its size. The other quantities are unchecked. No measured shift was compared for B. No measured shift was compared for Ga.", "limits": "There is no silicon channel, gate metal or fixed charge, and the layer was put at the interface by hand. The potentials have no explicit long-range electrostatics. PET-MAD's energies favour large dipoles more than r²SCAN's do, so it probably exaggerates differences between layers. The slab's free faces can set its gap. The melt's height is fixed by an assumed volume for each oxide, which the added thickness mostly repeats.", "note": "This is one small glass. Its step scatters from glass to glass by 0.6 to 1.2 V, depending on the layer, so only the mean of many is a prediction. A state's shares are as the DFT code divides it among the atoms, and another division would give other shares.", "zero_of_the_shifts": "The blank only adds HfO₂ to HfO₂, which should shift nothing, yet its vacuum step lies 0.26 ± 0.05 V from that of the stack with no layer, for an unknown cause. So the zero of these shifts is unsure by about that much, and those from the blank were mostly more negative than the measured ones.", "threshold_shift_of_all_cells_V": {"mean": 0.026, "standard_error": 0.08, "cells": 128, "mean_from_the_stack_with_no_layer": 0.29}, "r2SCAN": {"vacuum_step_hafnia_less_silica_eV": -1.534, "slab_gap_eV": 4.101, "highest_filled_state_shares": {"O": 0.96, "Si": 0.0, "Hf": 0.04, "B": 0.0, "Ga": 0.0}, "lowest_empty_state_shares": {"O": 0.37, "Si": 0.0, "Hf": 0.6, "B": 0.0, "Ga": 0.02}, "threshold_shift_V": 0.009, "largest_force_left_eV_per_angstrom": 0.057, "dopants": {"B": {"effective_coordination_number": 3.08, "oxygen_bond_angstrom": 1.385, "share_of_its_oxygens_on_Si": 0.44, "share_of_its_oxygens_on_Hf": 0.5}, "Ga": {"effective_coordination_number": 3.82, "oxygen_bond_angstrom": 1.829, "share_of_its_oxygens_on_Si": 0.38, "share_of_its_oxygens_on_Hf": 0.75}}, "Si_O_Si_bridges": 42, "oxygens_on_one_Si": 12, "O_O_bonds": 0}, "structure_from_the_learned_potentials": {"cell_angstrom": [10.5, 10.5, 29.0], "elements": "O Si Si O O O Si O O O O Si O Si Si O Si Si O O O Si Si O O O O O O O O O Si O O O Si Si O O O Si O O O O Si O Si O Si O O O O Si O O Si Si O O Si Si O O Si O Si O O O Hf O O Hf O O Hf O O O Hf Hf Hf O O Hf O O Hf O O Hf O O O Hf O O O O O O Hf Hf O O O O O O O O O O O Hf Hf O O O O O O Hf Hf O O Hf O O Hf Hf Hf O O O O Hf O Hf Hf Hf O B B O O O O O O B O B O O Ga O Ga O B B", "tags": "11011110011110101111101110110111100101000000001100000110011111001001000012212211222112212211122211111112211121121222122111212212221122222111122111111111111111111111", "positions_angstrom": [[1.477, 2.619, 9.94], [1.635, 7.951, 9.643], [0.545, 3.571, 9.047], [10.34, 1.249, 13.21], [10.454, 4.651, 10.103], [8.404, 2.893, 12.196], [4.843, 2.446, 11.741], [4.433, 6.752, 5.46], [5.133, 9.379, 5.956], [8.222, 9.255, 10.532], [4.855, 5.497, 9.691], [9.976, 6.056, 10.689], [1.585, 0.959, 17.894], [8.955, 9.348, 7.097], [5.024, 10.025, 12.155], [5.259, 4.156, 5.516], [7.789, 9.137, 12.117], [1.768, 0.942, 16.233], [2.3, 7.466, 13.625], [5.087, 2.076, 10.166], [7.53, 5.5, 12.427], [8.358, 6.497, 8.35], [2.307, 8.739, 12.602], [5.86, 3.524, 12.349], [3.401, 3.136, 11.777], [4.256, 7.725, 7.897], [8.601, 6.424, 9.942], [8.458, 7.807, 12.687], [6.817, 6.023, 8.274], [5.076, 1.088, 12.609], [8.134, 0.141, 12.698], [0.341, 6.473, 19.897], [5.738, 0.71, 9.598], [9.848, 2.943, 8.073], [9.446, 10.3, 8.311], [5.577, 10.386, 15.861], [4.066, 5.213, 5.894], [1.886, 2.662, 11.534], [5.896, 3.523, 7.926], [5.955, 1.586, 6.001], [10.474, 4.151, 5.783], [6.244, 3.152, 6.38], [1.408, 8.662, 8.134], [2.59, 8.597, 5.893], [10.284, 9.016, 6.171], [8.441, 7.936, 7.67], [7.27, 4.052, 11.783], [9.618, 1.011, 10.719], [6.064, 0.06, 6.614], [7.864, 3.404, 6.194], [1.165, 8.214, 6.6], [2.559, 4.74, 5.446], [1.379, 4.453, 7.95], [7.337, 0.965, 9.58], [1.878, 1.103, 12.019], [1.242, 4.994, 6.398], [0.971, 6.608, 6.429], [2.514, 6.61, 9.456], [9.057, 1.392, 12.223], [8.695, 0.104, 9.732], [5.128, 10.029, 10.527], [7.103, 4.133, 10.16], [9.262, 3.897, 6.858], [3.867, 6.323, 8.687], [2.248, 8.716, 10.94], [5.434, 0.229, 8.114], [4.122, 8.143, 6.299], [0.283, 7.376, 10.278], [6.134, 4.733, 8.988], [9.126, 5.378, 7.5], [7.634, 10.082, 6.457], [3.843, 5.244, 7.493], [5.164, 7.635, 18.098], [5.551, 7.713, 21.737], [5.55, 10.436, 21.543], [1.916, 2.385, 19.359], [9.05, 7.712, 21.735], [7.302, 5.226, 23.498], [6.127, 4.755, 19.575], [9.519, 2.672, 16.986], [9.053, 10.436, 21.544], [0.3, 2.785, 23.548], [9.05, 3.933, 23.125], [8.854, 2.045, 18.89], [7.273, 9.937, 16.888], [3.8, 5.227, 23.498], [9.049, 2.462, 21.735], [2.359, 6.731, 15.52], [3.8, 8.035, 23.55], [7.3, 2.785, 23.554], [9.281, 5.348, 19.352], [0.313, 8.001, 15.836], [5.136, 3.213, 18.875], [9.052, 9.182, 23.127], [0.301, 8.034, 23.55], [0.301, 10.477, 23.501], [1.546, 5.988, 17.393], [0.68, 4.12, 16.714], [5.971, 3.232, 16.027], [2.503, 3.622, 17.955], [3.954, 6.992, 19.681], [7.234, 1.391, 19.924], [7.03, 1.562, 17.444], [0.3, 5.227, 23.498], [2.051, 3.932, 23.125], [4.371, 3.908, 16.993], [4.398, 1.457, 17.235], [7.073, 7.869, 16.942], [7.3, 10.475, 23.501], [3.526, 7.756, 17.097], [5.827, 9.644, 18.434], [9.052, 5.186, 21.541], [3.599, 1.405, 19.908], [2.051, 10.435, 21.544], [5.551, 5.187, 21.542], [5.551, 2.462, 21.738], [1.585, 2.478, 15.808], [5.551, 3.933, 23.125], [7.3, 6.598, 22.025], [0.962, 5.33, 15.03], [9.767, 3.612, 14.951], [7.908, 2.082, 15.316], [2.051, 2.461, 21.736], [3.149, 0.234, 15.698], [3.801, 2.786, 23.551], [3.8, 1.346, 22.026], [5.42, 1.13, 19.054], [7.301, 8.034, 23.552], [2.05, 5.186, 21.542], [2.051, 9.182, 23.126], [0.153, 1.294, 19.86], [9.37, 5.662, 17.334], [0.3, 6.597, 22.024], [5.552, 9.183, 23.127], [0.299, 1.346, 22.025], [2.05, 7.713, 21.734], [3.8, 10.476, 23.502], [3.63, 5.22, 15.723], [9.003, 0.034, 18.156], [2.012, 7.12, 18.947], [1.225, 8.836, 18.763], [7.3, 1.347, 22.027], [3.8, 6.598, 22.024], [8.864, 7.115, 16.053], [3.733, 9.423, 12.857], [6.893, 2.307, 16.248], [9.056, 2.734, 15.674], [1.052, 9.688, 13.096], [0.962, 3.612, 12.398], [8.635, 6.207, 14.415], [9.87, 5.888, 12.349], [6.236, 9.04, 12.564], [0.05, 3.693, 19.017], [4.405, 0.507, 16.227], [7.42, 6.341, 19.799], [0.923, 0.51, 12.777], [7.852, 3.834, 19.181], [0.531, 10.441, 15.839], [0.243, 10.27, 18.704], [5.405, 5.567, 17.875], [0.084, 4.593, 13.566], [8.916, 9.276, 15.726], [8.477, 6.41, 12.985], [10.33, 9.287, 15.738]]}, "structure_after_r2SCAN": {"cell_angstrom": [10.5, 10.5, 29.0], "elements": "O Si Si O O O Si O O O O Si O Si Si O Si Si O O O Si Si O O O O O O O O O Si O O O Si Si O O O Si O O O O Si O Si O Si O O O O Si O O Si Si O O Si Si O O Si O Si O O O Hf O O Hf O O Hf O O O Hf Hf Hf O O Hf O O Hf O O Hf O O O Hf O O O O O O Hf Hf O O O O O O O O O O O Hf Hf O O O O O O Hf Hf O O Hf O O Hf Hf Hf O O O O Hf O Hf Hf Hf O B B O O O O O O B O B O O Ga O Ga O B B", "tags": "11011110011110101111101110110111100101000000001100000110011111001001000012212211222112212211122211111112211121121222122111212212221122222111122111111111111111111111", "positions_angstrom": [[1.517, 2.641, 9.915], [1.658, 7.971, 9.611], [0.545, 3.571, 9.047], [10.368, 1.327, 13.139], [10.445, 4.67, 10.078], [8.446, 2.962, 12.138], [4.88, 2.505, 11.729], [4.433, 6.752, 5.46], [5.133, 9.379, 5.956], [8.199, 9.314, 10.507], [4.855, 5.492, 9.691], [9.996, 6.094, 10.638], [1.664, 1.136, 17.64], [8.955, 9.348, 7.097], [5.042, 10.096, 12.164], [5.259, 4.156, 5.516], [7.787, 9.209, 12.091], [1.83, 1.124, 15.98], [2.287, 7.509, 13.417], [5.106, 2.118, 10.158], [7.532, 5.571, 12.349], [8.358, 6.497, 8.35], [2.313, 8.821, 12.474], [5.904, 3.569, 12.346], [3.45, 3.212, 11.756], [4.256, 7.725, 7.897], [8.613, 6.473, 9.933], [8.462, 7.877, 12.642], [6.817, 6.023, 8.274], [5.084, 1.158, 12.614], [8.143, 0.223, 12.647], [0.367, 6.687, 19.639], [5.754, 0.753, 9.58], [9.848, 2.943, 8.073], [9.446, 10.3, 8.311], [5.633, 10.568, 15.583], [4.066, 5.213, 5.894], [1.947, 2.728, 11.498], [5.896, 3.523, 7.926], [5.955, 1.586, 6.001], [10.474, 4.151, 5.783], [6.244, 3.152, 6.38], [1.408, 8.662, 8.134], [2.59, 8.597, 5.893], [10.284, 9.016, 6.171], [8.441, 7.936, 7.67], [7.295, 4.103, 11.751], [9.635, 1.057, 10.672], [6.064, 0.06, 6.614], [7.864, 3.404, 6.194], [1.165, 8.214, 6.6], [2.559, 4.74, 5.446], [1.379, 4.453, 7.95], [7.35, 1.029, 9.537], [1.934, 1.179, 12.007], [1.242, 4.994, 6.398], [0.971, 6.608, 6.429], [2.521, 6.614, 9.465], [9.079, 1.462, 12.167], [8.693, 0.15, 9.706], [5.181, 10.086, 10.542], [7.126, 4.144, 10.134], [9.262, 3.897, 6.858], [3.867, 6.323, 8.687], [2.291, 8.824, 10.827], [5.434, 0.229, 8.114], [4.122, 8.143, 6.299], [0.316, 7.413, 10.277], [6.134, 4.733, 8.988], [9.126, 5.378, 7.5], [7.634, 10.082, 6.457], [3.843, 5.244, 7.493], [5.218, 7.817, 17.858], [5.596, 7.921, 21.46], [5.594, 10.644, 21.267], [1.969, 2.564, 19.101], [9.095, 7.921, 21.459], [7.347, 5.435, 23.221], [6.167, 4.947, 19.296], [9.555, 2.811, 16.793], [9.098, 10.644, 21.267], [0.345, 2.994, 23.271], [9.095, 4.142, 22.848], [8.886, 2.215, 18.672], [7.329, 10.114, 16.628], [3.844, 5.435, 23.222], [9.093, 2.67, 21.459], [2.414, 6.869, 15.326], [3.844, 8.243, 23.274], [7.345, 2.993, 23.277], [9.326, 5.526, 19.106], [0.357, 8.165, 15.611], [5.205, 3.39, 18.6], [9.097, 9.391, 22.85], [0.346, 8.243, 23.273], [0.346, 10.686, 23.224], [1.613, 6.15, 17.202], [0.722, 4.282, 16.53], [6.031, 3.388, 15.75], [2.559, 3.789, 17.701], [4.005, 7.177, 19.441], [7.265, 1.563, 19.665], [7.052, 1.732, 17.207], [0.344, 5.436, 23.222], [2.096, 4.141, 22.848], [4.434, 4.068, 16.718], [4.428, 1.622, 16.96], [7.134, 8.048, 16.717], [7.345, 10.684, 23.224], [3.575, 7.933, 16.866], [5.87, 9.823, 18.16], [9.097, 5.395, 21.264], [3.658, 1.614, 19.643], [2.096, 10.644, 21.267], [5.596, 5.395, 21.266], [5.596, 2.67, 21.461], [1.635, 2.657, 15.566], [5.596, 4.142, 22.848], [7.345, 6.806, 21.748], [1.003, 5.479, 14.877], [9.8, 3.748, 14.776], [7.973, 2.185, 15.098], [2.096, 2.67, 21.459], [3.198, 0.416, 15.41], [3.845, 2.994, 23.274], [3.845, 1.555, 21.75], [5.462, 1.305, 18.774], [7.346, 8.243, 23.276], [2.094, 5.395, 21.265], [2.096, 9.391, 22.849], [0.203, 1.472, 19.588], [9.441, 5.838, 17.116], [0.344, 6.805, 21.747], [5.596, 9.392, 22.85], [0.344, 1.555, 21.749], [2.095, 7.922, 21.457], [3.845, 10.685, 23.225], [3.688, 5.38, 15.472], [9.036, 0.209, 17.907], [2.055, 7.322, 18.713], [1.247, 9.016, 18.466], [7.344, 1.556, 21.75], [3.845, 6.806, 21.748], [8.914, 7.291, 15.863], [3.724, 9.497, 12.812], [6.932, 2.45, 15.997], [9.101, 2.858, 15.481], [1.032, 9.743, 12.964], [1.022, 3.697, 12.319], [8.624, 6.259, 14.33], [9.871, 5.959, 12.286], [6.251, 9.121, 12.603], [0.114, 3.888, 18.789], [4.457, 0.681, 15.94], [7.455, 6.534, 19.527], [0.941, 0.579, 12.699], [7.898, 4.015, 18.946], [0.589, 10.604, 15.631], [0.294, 10.47, 18.401], [5.451, 5.746, 17.6], [0.147, 4.706, 13.44], [8.97, 9.457, 15.48], [8.472, 6.475, 12.915], [10.382, 9.452, 15.502]]}, "run_times": ["melt and quench of 2 cells with the learned potential PET-MAD, 64 runs (164 atoms): 2,203 to 5,410 s each on 4 vCPUs (AMD EPYC, Intel Xeon).", "r²SCAN relaxation, 128 runs (164 atoms): 99 to 746 s each on 16 vCPUs (AMD EPYC, Intel Xeon).", "HSE06 single point, 4 runs (164 atoms): 382 to 985 s each on 16 vCPUs (AMD EPYC, Intel Xeon)."]}